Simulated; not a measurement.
{"fragment": "(CH3)2NNH2", "formula": "C2H8N2", "covered_by": "Me-amd*, 4 in the cell, or 2.5 a nm²", "abbreviations": {"Me-amd": "N,N'-dimethylacetamidinate, C4H9N2"}, "face": "Ir(111)", "about": "Part of a network of reactions for the thermal atomic layer deposition of Ir on itself. The slab was cut from the crystal at rev-vdW-DF2's lattice (a = 3.859 Å), and is 11.1 Å thick, with its lowest 67% of atoms held. In rev-vdW-DF2's tests of this slab with Cl, CO and an adatom, a finer k-mesh than the energies' moved an energy of adsorption by up to 0.02 eV (1.0%), a wider cell (where the site was the same) by 0.05 eV (2.3%), and more held layers by 0.06 eV (2.9%), where the percentages are of those energies' mean size.", "method": "Plane-wave PAW DFT in our DFT code. rev-vdW-DF2 made the structures and vibrations, from starts that learned potentials proposed, and r²SCAN+rVV10, optB88-vdW and RPBE are single points on those structures. optB88-vdW is close kin to rev-vdW-DF2, so their agreement shows little. RPBE has no dispersion, so it binds large fragments too weakly, to the slab and to each other. A star marks what is adsorbed. Energies are electronic, with no zero-point energy unless they say so. PET-MAD ran with D3 dispersion. The slab is Ir150, with its lowest 100 atoms held, in a cell of 1.61 nm² by 30 Å, with a dipole correction. Its k-mesh is 2×2 shifted for structures and 3×3 shifted for energies, which are extrapolated from a Gaussian smearing of 0.2 eV. Each energy had a search for lower electronic states. rev-vdW-DF2's also tested for a magnet, and the other methods have spin only where it found one. In a bond or a structure the slab's atoms are marked (s) and the layer's (l), and z is from the slab's highest atom under the layer alone. Atoms count as bonded within 1.22 times the sum of their covalent radii plus 0.1 Å, and hollows of different stacking aren't told apart. Wavenumbers are with the slab held still, so by the reduced mass the stretch of a bond to one of its atoms is too low, by up to about half where that atom is much the lighter. The layer is held still too, so the stretch of a heavy atom's bond to one of its light atoms can be several times too low. The layer's copies are spectators, and whatever the equation names is added to them. Every structure has that same count, which stay whole on the slab but are arranged anew, and its energy is taken against the layer alone, as its own search arranged it, which needn't be the lowest way. What is added can squeeze the spectators into the rest of a small cell, which can cost more than on a wide face at this coverage. Only a metal atom that is added, bare or in a complex, may bond to spectators, and not if one of its ligands is their like. Any other bond to one counts as another species, and so as another step. Whether such a layer would form, or last at a process's temperature, isn't tested here.", "the_layer_alone_in_rev-vdW-DF2": {"copies_by_their_bonds": {"N to 1 Ir (×2)": 4}}, "known_errors": ["Against 9 binding energies of H, O and small molecules on Ru, Rh and Ir, derived from measurements, the mean absolute error was 0.33 eV (29% of the mean size) in rev-vdW-DF2, 0.49 (43%) in r²SCAN+rVV10, 0.33 (29%) in optB88-vdW and 0.29 (25%) in RPBE. In rev-vdW-DF2, all of them were too strong. RPBE's error is mostly that of NH₃ and two alkanes, which it binds too weakly or not at all. In rev-vdW-DF2, 7 differences between them of over 0.2 eV (0.61 on average) were 25% off, and 100% had the right sign. So rev-vdW-DF2 missed our pass mark (0.2 eV and 25%, with differences under 50% off and 85% right in sign). Trends between faces are barely tested. No measured case had a halogen, a precursor or a large ligand, or was on Mo or a compound.", "That check is of clean faces. Among spectators only two values were checked, water's binding among O on Ru and CO's barrier to burning among O on Rh (with 0.44 of a layer, against the measured 0.5), and the mean absolute error was 0.18 eV (20% of the mean size) in rev-vdW-DF2, 0.33 (37%) in r²SCAN+rVV10, 0.18 (21%) in optB88-vdW and 0.27 (30%) in RPBE. These are too few for a pass.", "A lower arrangement may exist. A fragment that is no step's reactant has seldom had such a start.", "Of 161 random states and tops on covered faces, a search twice as long from another seed found one lower by over 0.1 eV for 29 (18%), by 1.12 eV at most, and only a higher one for 25. It found one for 1 of the 2 that had none.", "In 14 random cases with no spin in the narrower cells, VASP's r²SCAN+rVV10 gave the saddles' heights over their two ends within 0.008 eV of this program's on average (1.0% of their mean size), and 0.04 eV at worst."], "search": "The learned potential PET-MAD relaxed 73 starts, and then 32 changes to the lowest. Another learned potential relaxed the lowest again. DFT relaxed 4 of the proposed structures.", "reaction": "(CH3)2NNH2(g) → (CH3)2NNH2*", "its_energy_eV": {"covered": {"rev-vdW-DF2": -1.03, "r²SCAN+rVV10": -1.3, "optB88-vdW": -1.13, "RPBE": 0.68, "range": "1.98 eV, 191% of their mean size (0.27 eV without RPBE)", "signs": "differ, but only by RPBE's"}, "clean": {"rev-vdW-DF2": -1.85, "r²SCAN+rVV10": -2.19, "optB88-vdW": -1.83, "RPBE": -0.47}}, "rise_from_the_clean_face_eV": {"rev-vdW-DF2": 0.81, "r²SCAN+rVV10": 0.89, "optB88-vdW": 0.69, "RPBE": 1.15, "range": "0.46 eV, 52% of their mean size (0.20 eV without RPBE)", "signs": "agree"}, "in_rev-vdW-DF2": {"bonded": "N to 1 Ir", "bonded_on_the_clean_face": "N to 1 Ir (×2)", "bonds_to_the_slab_Å": {"N10–Ir(s)": [2.11]}, "own_bonds_Å": {"C1–N5": 1.46, "N5–C6": 1.46, "N5–N10": 1.46}, "bader_charge_e": 0.22, "bader_charges_e": {"C1": 0.3, "N5": -0.63, "C6": 0.31, "N10": -0.67}, "work_function_eV": {"the_layer_alone": 3.1, "with_it": 2.74}, "wavenumbers_cm-1": "86 101 129 155 189 286 316 341 425 429 546 638 778 945 1010 1069 1097 1131 1147 1208 1320 1369 1390 1408 1413 1423 1434 1549 2817 2832 2897 2945 3025 3077 3146 3314", "to_the_nearest_spectators_Å": ["H11–N(l) 2.00", "H12–H(l) 2.31", "H9–C(l) 2.51"], "structure_Å": "C1 0.00 0.00 3.14; H2 0.60 -0.15 4.06; H3 0.17 -0.83 2.42; H4 -1.07 0.02 3.39; N5 0.33 1.26 2.48; C6 0.16 2.41 3.36; H7 0.87 2.37 4.22; H8 0.33 3.33 2.77; H9 -0.86 2.42 3.73; N10 1.71 1.24 2.01; H11 2.18 2.11 2.31; H12 2.21 0.44 2.42; Ir(s) 1.96 1.26 -0.08; N(l) 3.54 3.57 2.08; H(l) 2.89 -1.76 2.22; C(l) -3.13 2.64 2.67"}, "notes": ["Some of the clean face's values are from a cell of another width."], "run_times": ["a search for a fragment's layers with the learned potential PET-MAD (270 atoms): 10,262 s on 16 vCPUs (AMD EPYC).", "anneals by molecular dynamics, and relaxations with a learned potential, and not DFT (210 atoms): 48 s on one shared H100.", "relaxations with a learned potential, and not DFT, 2 runs (210 to 222 atoms): 1 to 3 s each on one shared H100.", "rev-vdW-DF2 relaxation of a slab in our DFT code, 8 runs (210 to 222 atoms): 415 to 2,169 s each on 16 vCPUs (AMD EPYC, Intel Xeon).", "rev-vdW-DF2 single point on a slab in our DFT code, with a search for lower electronic states, 2 runs (210 to 222 atoms): 1,086 to 1,101 s each on 32 vCPUs (Intel Xeon).", "a search for a fragment's poses with the learned potential PET-MAD (162 atoms): 706 s on 16 vCPUs (Intel Xeon).", "a search for a fragment's poses among spectators with the learned potential PET-MAD (222 atoms): 1,415 s on 16 vCPUs (AMD EPYC).", "r²SCAN+rVV10 single point on a slab in our DFT code, with a search for lower electronic states, 2 runs (210 to 222 atoms): 484 to 612 s each on 32 vCPUs (AMD EPYC, Intel Xeon).", "optB88-vdW single point on a slab in our DFT code, with a search for lower electronic states, 2 runs (210 to 222 atoms): 194 to 321 s each on 32 vCPUs (Intel Xeon).", "RPBE single point on a slab in our DFT code, with a search for lower electronic states, 2 runs (210 to 222 atoms): 161 to 217 s each on 32 vCPUs (Intel Xeon).", "rev-vdW-DF2 single point on a slab in our DFT code, with a search for lower electronic states (210 atoms): 254 s on 16 vCPUs (Intel Xeon).", "rev-vdW-DF2 force constants of an adsorbate by finite differences in our DFT code, 2 runs (222 atoms): 3,104 to 3,201 s each on 16 vCPUs (Intel Xeon)."]}